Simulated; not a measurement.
{"formula": "Mg2Cu3In3", "space_group": "P6_3/mcm", "property": "orbital make-up of the electronic states", "method": {"name": "r²SCAN, with Löwdin's projections of the states", "program": "our DFT code", "known_error": "In our tests on 61 crystals, our DFT code and VASP agreed within 0.05 eV on a centre and 1 point on a share nine times in ten, but another choice of orbitals often changes a share by 10 to 60% of itself, and typically moves a centre by 0.1 eV, or by 0.3 for an early metal's d and 0.7 for a metal's p."}, "notes": ["Our DFT code projects the states on free atoms' orbitals, made orthogonal by Löwdin's method, and our own script averages over energy, so counts and shares are approximate.", "A shell's centre is the mean energy of the middle 80% of its filled states, over all its element's atoms, and its marks are the means around their 10% and 90% points. Its count includes its share of the bonds, so a formally empty shell has one too.", "Energies are from the Fermi level, and states are counted down to −12 eV, or −17 for In 5s and In 5p. A shell may have gaps between its marks, so its centre is a mean and needn't be a level. Weight in a distant band can pull a mark far out, and the centre too.", "Densities of states are of both spins, and are converged to about 5%, except beside narrow peaks and in dips. Those at the Fermi level are averaged over about 0.1 eV, so beside a steep edge they take in its tail.", "The rest of the states lies in shells that aren't named, such as most elements' outer s, or in no orbital, as between the atoms. Most metals' empty p shells aren't projected on, so their neighbours' counts and shares take in part of that weight.", "These states are calculated without spin–orbit coupling, which would split In 5p."], "values": {"filled_shells": {"Cu 3d": {"electrons_per_atom": 9.8, "centre_eV": -3.49, "lower_mark_eV": -4.1, "upper_mark_eV": -2.9}, "In 5s": {"electrons_per_atom": 1.4, "centre_eV": -5.53, "lower_mark_eV": -8.4, "upper_mark_eV": -1.2}, "In 5p": {"electrons_per_atom": 2.5, "centre_eV": -3.24, "lower_mark_eV": -7.0, "upper_mark_eV": -0.7}}, "states_at_the_fermi_level_per_eV_per_atom": 0.28, "mean_states_per_eV_per_atom_in_ranges_from_the_fermi_level": {"−1.5 to 0 eV": 0.3, "−0.3 to 0 eV": 0.31, "0 to 0.3 eV": 0.29, "0 to 1.5 eV": 0.32}, "shares_at_the_fermi_level_percent": {"In 5p": 44, "In 5s": 19, "Cu 3d": 8, "the rest": 29}, "states_at_the_fermi_level_per_eV_per_atom_of_its_element": {"Cu 3d": 0.062, "In 5s": 0.14, "In 5p": 0.33}}, "structure": {"cell": {"a": 7.696, "c": 5.771}, "sites": [["Mg", "4d", "1/3", "2/3", 0], ["Cu", "6g", 0.3795, 0, 0.25], ["In", "6g", 0.7278, 0, 0.25]], "relaxed_in": "r²SCAN", "starting_structure": "a calculated one from the Alexandria database"}, "ground_state": {"method": "r²SCAN", "program": "our DFT code", "energy_above_hull_meV_per_atom": 88, "magnetic_order": "none"}, "notes_on_the_results": {"notes": ["Within 1.5 eV of the Fermi level the density of states, per eV and atom and averaged over about 0.1 eV, is highest (0.43) at the lower end of that range. Within 1.5 eV of the Fermi level it is lowest (0.23) at −0.90 eV."]}, "run_times": {"this_property": ["Our DFT code, r²SCAN single point with density of states (16 atoms, 6×6×6 k-mesh, 1,200-point k-mesh for the density of states): 51 s on 16 vCPUs (Intel Xeon)."]}}